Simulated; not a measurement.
{"formula": "K2NaIrO4", "space_group": "I-4", "property": "magnetic ground state among collinear orders", "method": {"name": "r²SCAN", "program": "The DFT code, and the DFT code for spin–orbit coupling, in r²SCAN's locally collinear form", "known_error": "On insulators without a U in our tests, it told rightly whether a magnet has a net moment or is an antiferromagnet in 124 of 135, missed measured ordered moments by 0.4 μB on average, and gave an order to 9 of 22 that really have none. Its competing phases and elements may have used any of our builds. Put on one zero, their energies agreed within 0.13 meV per atom in nine of ten, but about one magnetic run in fifty ended in another state."}, "notes": ["The moments are spins alone, and a site's is that within a sphere whose radius is about 0.4 of its atom's shortest bond. That holds only a third to three quarters of a 4d or 5d ion's spin.", "The values with spin–orbit coupling rest on a further run, with no atom moved and the spins started along c. All the others leave it out.", "The magnetic orders were compared without spin–orbit coupling, which is strong on Ir, and can change which is lowest."], "caution": "Some of these results are doubtful; see the notes after them.", "structure": {"cell": {"a": 6.186, "c": 6.977}, "sites": [["K", "2a", 0, 0, 0], ["K", "2c", 0, 0.5, 0.25], ["Na", "2b", 0, 0, 0.5], ["Ir", "2d", 0, 0.5, 0.75], ["O", "8g", 0.1638, 0.252, 0.7213]], "relaxed_in": "r²SCAN", "starting_structure": "a calculated one from the Alexandria database"}, "values": {"magnetic_order": "ferromagnetic", "kind_of_order_is_decided_in_this_method": true, "net_moment_μB_per_formula_unit": 2.0, "magnetisation_T": 0.17, "site_moments_μB": {"Ir": 0.67, "O": 0.21}, "with_spin_orbit": {"sizes_of_spin_moments_μB": {"Ir": 0.6, "O": 0.2}, "net_spin_moment_μB_per_formula_unit": 1.79}, "without_it_on_the_same_k_points": {"sizes_of_spin_moments_μB": {"Ir": 0.68, "O": 0.21}, "net_spin_moment_μB_per_formula_unit": 2.0}, "list_of_orders": [{"order": "parallel spins", "energy_meV_per_magnetic_atom": 0}, {"order": "spins opposed in half of the Ir–Ir pairs at 5.60 Å, none at 6.19 Å and all at 6.98 Å", "energy_meV_per_magnetic_atom": 1.5}, {"order": "spins opposed in half of the Ir–Ir pairs at 5.60 Å, half at 6.19 Å and all at 6.98 Å", "energy_meV_per_magnetic_atom": 1.9}, {"order": "spins opposed in half of the Ir–Ir pairs at 5.60 Å, all at 6.19 Å and all at 6.98 Å", "energy_meV_per_magnetic_atom": 1.9}, {"order": "spins opposed in all of the Ir–Ir pairs at 5.60 Å, none at 6.19 Å and none at 6.98 Å", "energy_meV_per_magnetic_atom": 3.1}]}, "ground_state": {"method": "r²SCAN", "program": "The DFT code, and the DFT code for spin–orbit coupling, in r²SCAN's locally collinear form", "energy_above_hull_meV_per_atom": 85}, "notes_on_the_results": {"notes": ["By their coarse meshes of k-points, the list's energies can be several meV off.", "This is the lowest state found from seven collinear starts. The list's distances and energies, per Ir, are from rougher runs with fewer k-points, on the structure relaxed from parallel spins. With the full k-points, and relaxed only where that promised a gain, the best other state of short period (spins opposed in half of the pairs at 5.60 Å, half at 6.19 Å and all at 6.98 Å) lies 1.9 meV per Ir higher. An order that turns over less often, as with two layers up and two down, or unevenly, as with one spin in four, lies closer to parallel spins, at +1.5 meV per Ir with the full k-points, but isn't counted as the best other state. The list leaves out further states, from +2.0 up.", "Without a U, the gap in r²SCAN of a compound with moments on an open d shell can be several times too narrow.", "The two runs' gaps are 0.22 eV with the coupling and 0.23 eV without it. The gap with the coupling is given as it stands, so its difference from the ground state's own gap includes the change of PAW data.", "With spin–orbit coupling, Ir's spin density can point many ways within each atom, and r²SCAN has no unique form for that. The run with it takes the locally collinear form, which follows the spin's direction at each point. The gap and Ir's spin can depend strongly on that choice, and on the code. The projected form, which is the DFT code's default and takes only the spin along one axis, tends to give narrower gaps, and the multicollinear form wider ones. None is known to be the most accurate.", "The integral of the spin density's size, whatever its direction, is 2.10 μB per formula unit with the coupling and 2.17 without it."]}}